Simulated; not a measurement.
{"formula": "CaAl3(BO3)4", "space_group": "R32", "property": "band gap", "method": {"name": "HSE06, without phonons or spin–orbit coupling", "program": "dft", "known_error": "We have no test on such magnets, and in our tests on 44 magnetic insulators of 3d metals HSE06 missed the measured gap by 0.7 eV on average."}, "notes": ["The least direct gap is taken within one spin.", "HSE06's band edges were sought on its k-mesh, at points where the ground state's bands lie at or near their edges, and where its own levels pointed to a narrower gap. So a place that symmetry doesn't fix is usually taken from those bands, and is only rough.", "Coordinates of k are in the reciprocal axes of the conventional cell.", "The remaining notes are on the crystal's structure and ground state.", "r²SCAN can choose the wrong magnetic order, or give one to a crystal that really has none."], "caution": "The crystal's structure or ground state is in some doubt; see the notes after the results.", "structure": {"cell": {"a": 9.276, "c": 7.329}, "sites": [["Ca", "3a", 0, 0, 0], ["Al", "9d", 0.5577, 0, 0], ["B", "3b", 0, 0, 0.5], ["B", "9e", 0.4409, 0, 0.5], ["O", "9e", 0.5902, 0, 0.5], ["O", "9e", 0.8518, 0, 0.5], ["O", "18f", 0.0355, 0.2218, 0.1925]], "relaxed_in": "r²SCAN", "starting_structure": "a calculated one from the Alexandria database"}, "values": {"band_gap_eV": 0.28, "gap_type": "indirect, but nearly direct", "valence_top_at": "zone-boundary point k = (0, 1, 0.5)", "conduction_bottom_at": "near k = (0, 0, 0.66)", "least_direct_gap_eV": 0.31, "least_direct_gap_at": "zone-boundary point k = (0, 1, 0.5)"}, "ground_state": {"method": "r²SCAN", "program": "dft", "energy_above_hull_meV_per_atom": 44, "band_gap_eV": 0.07, "magnetic_order": "ferromagnetic", "kind_of_order_is_decided_in_this_method": false}, "notes_on_the_results": {"notes": ["Both edges belong to the minority spin.", "The remaining notes are on the crystal's structure and ground state.", "The magnetic order is undecided, since no order with opposed spins was tried."]}, "run_times": {"this_property": ["HSE06 single point with band energies, 2 runs (20 atoms, 54 k-points, spin-polarised): 63 s (bands at 3 k-points) and 81 s (bands at 9 k-points) on 16 vCPUs (AMD EPYC)."]}}